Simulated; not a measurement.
{"formula": "Hg4BeSe5", "space_group": "I-4", "property": "band gap", "method": {"name": "HSE06, without phonons or spin–orbit coupling, but for the values that name the coupling", "program": "dft"}, "notes": ["The change that spin–orbit coupling makes to the gap is from HSE06 made self-consistent with it.", "In our tests on 16 gaps under 4 eV, HSE06 with the coupling was 0.2 eV narrower than measured on average, and it can be 1 eV narrower in an ionic crystal."], "values": {"band_gap_eV": 0.62, "gap_type": "direct", "valence_top_at": "Γ", "conduction_bottom_at": "Γ", "least_direct_gap_eV": 0.62, "band_gap_with_spin_orbit_eV": 0.5, "least_direct_gap_with_spin_orbit_eV": 0.5}, "structure": {"cell": {"a": 9.336, "c": 5.957}, "sites": [["Hg", "8g", 0.1011, 0.2874, 0.4983], ["Be", "2a", 0, 0, 0], ["Se", "2c", 0, 0.5, 0.25], ["Se", "8g", 0.0843, 0.8201, 0.789]], "relaxed_in": "r²SCAN+rVV10", "starting_structure": "a calculated one, made by putting other elements into a structure from the Materials Project or the Crystallography Open Database and relaxing it with the learned potential PET-OMat"}, "ground_state": {"method": "r²SCAN+rVV10", "program": "dft", "energy_above_hull_meV_per_atom": 35, "band_gap_eV": 0.12, "band_gap_with_spin_orbit_eV": 0.0, "magnetic_order": "none"}, "notes_on_the_results": {"on_the_method": {"known_error": "In our tests on 27 semiconductors to which it gave under 1 eV, HSE06 missed the measured gap by 0.2 eV on average."}}, "run_times": {"this_property": ["HSE06 single point, 2 runs (10 atoms): 15 s (45 k-points) and 26 s (81 k-points) on 16 vCPUs (AMD EPYC).", "HSE06 single point with band energies, 2 runs (10 atoms, bands at 3 k-points): 40 s (45 k-points) and 57 s (81 k-points) on 16 vCPUs (AMD EPYC).", "HSE06+SOC single point (10 atoms, 45 k-points): 2.1 min on 16 vCPUs (AMD EPYC).", "HSE06+SOC single point with band energies (10 atoms, 45 k-points, bands at 3 k-points): 3.5 min on 32 vCPUs (AMD EPYC).", "Together these used 3.1 vCPU-hours."]}}